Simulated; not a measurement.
{"formula": "Pd3Si", "space_group": "Pnma", "property": "a structure, formation energy and energy above competing phases from up to four learned potentials", "method": {"name": "a look by learned potentials, starting from the crystal as relaxed in r²SCAN", "program": "UPET 0.3.1; MACE 0.3.16; ASE 3.30", "run_in": "the learned potential PET-MAD", "as_run": ["Learned potentials relaxed the crystal again, with its symmetry kept, so the structure and all values here come from their relaxations and not from DFT's. They give no moments and no gap. This is PET-MAD's structure."], "in_general": "Up to four learned potentials, and not DFT, relax the crystal, its elements and its likeliest competing phases: PET-MAD 1.6 and PET-OMATPES, which learned r²SCAN, and PET-OMat and MACE-MPA-0, which learned PBE. The first that suits it gives the values. None has dispersion or tells magnetic orders apart. For nine in ten dense, nonmagnetic crystals, volume was within 1% of r²SCAN's, and energy above competing phases within 25 meV per atom. ASE relaxes each structure, and our own scripts compare their energies. A gas is taken as a solid, with a fixed correction to r²SCAN's gas in the potentials that learned that functional."}, "notes": ["potential | learned from | space group | volume (Å³ per atom) | formation energy (eV per atom) | height above the lowest mixture (meV per atom)", "Fixed settings of the potentials' relaxations of a crystal and its competing phases, unless a run says otherwise: BFGS moves the atoms and the cell together, in steps of up to 0.15 Å, until the forces are under 0.003 eV/Å or ten energies in a row lie within 0.04 meV per atom. It stops after 300 steps, or fewer in a cell of over 20 atoms, and has then settled only if its energy moved by under 2 meV per atom in the last fifth of those steps."], "values": {"volume_in_a_learned_potential_at_its_own_relaxed_structure_in_Å³_per_atom": 14.62, "formation_energy_in_a_learned_potential_at_its_own_relaxed_structures_in_eV_per_atom": -0.609, "energy_above_competing_phases_in_a_learned_potential_at_its_own_relaxed_structures_in_meV_per_atom": -38}, "structure": {"cell": {"a": 5.829, "b": 7.549, "c": 5.276}, "sites": [["Pd", "4c", 0.0055, 0.25, 0.0973], ["Pd", "8d", 0.1777, 0.0525, 0.6759], ["Si", "4c", 0.393, 0.25, 0.9692]], "relaxed_in": "r²SCAN", "starting_structure": "a calculated one from the Materials Project"}, "notes_on_the_results": {"notes": ["Learned potentials relaxed the crystal again, with its symmetry kept, so the structure and all values here come from their relaxations and not from DFT's. They give no moments and no gap. This is PET-MAD's structure.", "Relaxed Pd₃Si: space group Pnma, 16 atoms in the primitive cell, 14.62 Å³ per atom, 9.86 g/cm³", "{\"group\": \"Pnma\", \"cell\": {\"a\": 6.294, \"b\": 7.465, \"c\": 4.977}, \"sites\": [[\"Pd\", \"4c\", 0.0237, 0.25, 0.109], [\"Pd\", \"8d\", 0.1786, 0.0581, 0.6452], [\"Si\", \"4c\", 0.384, 0.25, 0.9422]]}", "Neighbours: Pd1 has 3 Si (1 at 2.40, 1 at 2.41 and 1 at 2.88 Å, the nearest two 132° apart) and 8 Pd (4 at 2.89, 2 at 2.90 and 2 at 2.97 Å). Pd2 has 3 Si (1 at 2.38, 1 at 2.43 and 1 at 2.54 Å) and 8 Pd at 2.78 to 2.97 Å. Si has 9 Pd (8 at 2.38 to 2.54 and 1 at 2.88 Å). The shortest Si–Si distance is 3.68 Å.", "PET-MAD | r²SCAN | Pnma | 14.62 | −0.609 | −38", "PET-OMATPES | r²SCAN | Pnma | 14.60 | −0.595 | −38", "PET-OMat | PBE | Pnma | 14.92 | −0.599 | −33", "MACE-MPA-0 | PBE | Pnma | 14.93 | −0.606 | −45", "Each potential's energies are on its own scale. It relaxed the elements too, and the listed phases that were likeliest to compete: 8 compounds of other formulas. In PET-MAD the energy above these competing phases is −38 meV per atom, which is the height above the mixture.", "In each potential, the lowest mixture is 82% Pd₂₅Si₉ (structure by analogy, space group P-3) and 18% Pd₉Si₂ (from the Materials Project, space group Pnma), by atoms.", "Relaxing the crystal took 23 steps in PET-MAD, 23 steps in PET-OMATPES (from PET-MAD's result), 26 steps in PET-OMat and 20 steps in MACE-MPA-0."]}, "run_times": {"this_calculation": ["The learned potentials MACE-MPA-0, PET-MAD, PET-OMat and PET-OMATPES, relaxation in each, 13 runs: from 22 s (2 atoms) to 58 s (43 atoms) on 4 vCPUs (AMD EPYC), summing to 8.0 min."]}}